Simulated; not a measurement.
{"formula": "SrCu4Si", "space_group": "Cmmm", "property": "optical response and colour of a metal", "method": {"name": "r²SCAN", "program": "dft", "known_error": "In our tests on 21 metals, its reflectance near 633 nm missed the measured one by 4 percentage points in the median, but by 19 to 28 in copper, TiN and AuAl₂, and in an earlier test by 38 in VN."}, "notes": ["The spectrum is that of independent particles, without local fields or spin–orbit coupling. The free electrons' damping isn't calculated, but taken as 0.1 eV. The transitions between bands are smeared by 0.1 eV, and their lifetimes, which would smooth peaks and dips, are left out.", "A reflectance is a flat surface's at normal incidence, and the colour is that of its mirror reflection in daylight. They and ε are means over polarisations. The film is free-standing and has that mean ε, and the sunlight is AM1.5G. The sphere is far smaller than the wavelength, and a value for a range is a mean over photon energy.", "r²SCAN puts the filled d bands of Cu too high, so any transitions from them begin too low, in a true metal by some tenths of an eV.", "The lowest plasmon is taken as the first energy at which ε₁ rises through zero with an ε₂ under 2, or under 5 if that zero is sharp. The strongest peak of energy loss can lie far higher. Over 8 eV ε₁ often grazes zero, so the plasmon can be many eV wide, and another zero could have counted. Its energy hasn't been tested against measurement."], "structure": {"cell": {"a": 5.373, "b": 8.715, "c": 4.023}, "sites": [["Sr", "2a", 0, 0, 0], ["Cu", "4f", 0.25, 0.25, 0.5], ["Cu", "4i", 0, 0.346, 0], ["Si", "2c", 0.5, 0, 0.5]], "relaxed_in": "r²SCAN", "starting_structure": "a calculated one from the Alexandria database"}, "values": {"unscreened_plasma_energy_of_free_electrons_eV": 5.86, "least_unscreened_plasma_energy_over_polarisations_eV": 4.66, "polarisation_of_plasmon_and_onset": "along c", "lowest_plasmon_eV": 12.66, "interband_onset_eV": null, "reflectance_percent": {"450 nm": 46, "550 nm": 58, "633 nm": 64, "650 nm": 67}, "permittivity_at_633_nm": {"ε1": -7.3, "ε2": 9.8}, "interband_ε2": {"0.5 eV": 48, "0.75 eV": 43, "1 eV": 28, "1.25 eV": 18, "1.5 eV": 12, "2 eV": 9.4, "3 eV": 8.2, "5 eV": 5.4}, "plasmonic_quality_−ε1/ε2_at_633_nm": 0.74, "colour_CIELAB": {"L*": 80, "a*": 2, "b*": 11, "C*": 11}, "sunlight_absorbed_by_an_opaque_piece_percent": 32, "daylight_through_a_10_nm_film_percent": 41, "width_of_hyperbolic_range_eV": 0.0, "absorption_of_a_small_sphere_in_water_um2_per_um3": {"400 to 700 nm": 28, "700 to 1350 nm": 4.2}, "mean_interband_ε2_from_800_to_2500_nm": 29}, "ground_state": {"method": "r²SCAN", "program": "dft", "energy_above_hull_meV_per_atom": 47, "magnetic_order": "none"}, "notes_on_the_results": {"notes": ["The free electrons' plasma energy is 5.86 eV (4.7 along a, 6.2 along b and 6.6 along c). The plasmon is given for light polarised along c, where the crystal conducts best. That polarisation's ε₁ first rises through zero at 2.56 eV, but with an ε₂ of 7.8 that is too damped to count as a plasmon. The lowest zero that is sharp, or has little loss, is the plasmon at 12.66 eV.", "For light polarised along c, the ε₂ of the transitions between bands is already over 1 at 0.3 eV, the lowest energy that is looked at, so no onset is given. A clear window, in which it stays under 1 just above the plasmon, is looked for only where the plasmon lies under 5 eV.", "At 633 nm, by axis, ε is −5.8 + 16i along a, −11 + 8.8i along b and −5.4 + 5.1i along c. Depending on the polarisation, it reflects 58% along a, 71% along b and 61% along c, a contrast of 13 points.", "The absorption of a small sphere of it in water has no strong, clear peak between 0.5 and 5 eV, but rises to 77 μm² per μm³ by 5 eV. The sphere's plasmon needs ε₁ near −3.5 and a small ε₂.", "From 4.00 eV to 4.58 eV, ε₁ is negative for one polarisation and positive for another, and that is the widest of several such stretches. But to count as hyperbolic it has to be larger in size than ε₂ in both, and no such range is 0.05 eV wide. Within that stretch it comes nearest at 4.20 eV, where ε is 0.83 + 6.0i along a, −1.1 + 7.0i along b and −1.3 + 5.8i along c."]}, "run_times": {"this_property": ["r²SCAN single point with independent-particle optics (6 atoms, 672 k-points, 336-point k-mesh for the optics, 80 bands, k·p interpolation between the k-points): 70 s on 4 vCPUs (AMD EPYC)."]}}